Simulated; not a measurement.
{"formula": "MnRhVSe4", "space_group": "P1", "property": "orbital make-up of the electronic states", "method": {"name": "r²SCAN, with Löwdin's projections of the states", "program": "our DFT code", "known_error": "In our tests on 61 crystals, our DFT code and VASP agreed within 0.05 eV on a centre and 1 point on a share nine times in ten, but another choice of orbitals often changes a share by 10 to 60% of itself, and typically moves a centre by 0.1 eV, or by 0.3 for an early metal's d and 0.7 for a metal's p."}, "notes": ["Our DFT code projects the states on free atoms' orbitals, made orthogonal by Löwdin's method, and our own script averages over energy, so counts and shares are approximate.", "A shell's centre is the mean energy of the middle 80% of its filled states, over all its element's atoms, and its marks are the means around their 10% and 90% points. Its count includes its share of the bonds, so a formally empty shell has one too.", "Energies are from the valence-band top, and states are counted down to −12 eV, or −17 for V 3d and Se 4p. A shell may have gaps between its marks, so its centre is a mean and needn't be a level. Weight in a distant band can pull a mark far out, and the centre too.", "The shares of the highest filled and the lowest empty state are means over any states that are degenerate with them. Those within 0.3 eV can differ, since a flatter band nearby can outweigh that state.", "The rest of the states lies in shells that aren't named, such as most elements' outer s, or in no orbital, as between the atoms. Most metals' empty p shells aren't projected on, so their neighbours' counts and shares take in part of that weight.", "These states are calculated without spin–orbit coupling, which would split Se 4p.", "The remaining notes are on the crystal's structure and ground state.", "r²SCAN can choose the wrong magnetic order, or give one to a crystal that really has none."], "caution": "The crystal's structure or ground state is in some doubt; see the notes after the results.", "values": {"filled_shells": {"Mn 3d": {"electrons_per_atom": 5.3, "centre_eV": -3.36, "lower_mark_eV": -4.8, "upper_mark_eV": -1.4}, "Rh 4d": {"electrons_per_atom": 8.0, "centre_eV": -2.89, "lower_mark_eV": -5.1, "upper_mark_eV": -1.1}, "V 3d": {"electrons_per_atom": 3.7, "centre_eV": -1.71, "lower_mark_eV": -4.9, "upper_mark_eV": -0.3}, "Se 4p": {"electrons_per_atom": 4.6, "centre_eV": -3.53, "lower_mark_eV": -5.6, "upper_mark_eV": -1.1}}, "shares_within_0.3_eV_of_the_valence_band_top_percent": {"V 3d": 46, "Se 4p": 35, "Rh 4d": 9, "Mn 3d": 7, "the rest": 3}, "shares_within_0.3_eV_of_the_conduction_band_bottom_percent": {"Rh 4d": 35, "Se 4p": 31, "V 3d": 16, "Mn 3d": 7, "the rest": 11}, "shares_of_the_highest_filled_state_percent": {"V 3d": 43, "Se 4p": 35, "Mn 3d": 12, "Rh 4d": 7, "the rest": 3}, "shares_of_the_lowest_empty_state_percent": {"Rh 4d": 41, "Se 4p": 28, "V 3d": 13, "Mn 3d": 5, "the rest": 13}}, "structure": {"cell": {"a": 3.708, "b": 6.268, "c": 6.915, "alpha": 114.5, "beta": 104.82, "gamma": 92.74}, "sites": [["Mn", "1a", 0, 0, 0], ["Rh", "1a", 0.7085, 0.7319, 0.4823], ["V", "1a", 0.2866, 0.3027, 0.5057], ["Se", "1a", 0.0777, 0.4794, 0.2455], ["Se", "1a", 0.3399, 0.024, 0.7094], ["Se", "1a", 0.6387, 0.9865, 0.2741], ["Se", "1a", 0.8996, 0.5512, 0.7515]], "relaxed_in": "r²SCAN", "starting_structure": "a calculated one from the Open Quantum Materials Database"}, "ground_state": {"method": "r²SCAN", "program": "our DFT code", "energy_above_hull_meV_per_atom": 42, "magnetic_order": "antiferromagnetic"}, "notes_on_the_results": {"notes": ["The remaining notes are on the crystal's structure and ground state.", "The crystal's relaxation began in space group Cm with 7 atoms in the primitive cell, and didn't keep that symmetry.", "Against the structure on which the magnetic orders were first compared, the lowest one's relaxation strains the crystal by up to 2.8% and shifts atoms by up to 0.16 Å.", "Calculated moments can open a gap as narrow as this crystal's in one that is really a metal, as r²SCAN's do in TaSe₂, though a real gap may also be wider."]}, "run_times": {"this_property": ["Our DFT code, r²SCAN single point with density of states (28 atoms, 60 k-points, 360-point k-mesh for the density of states, spin-polarised): 15 min on 16 vCPUs (AMD EPYC)."]}}